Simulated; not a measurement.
{"formula": "AgInMo2O8", "space_group": "P-3m1", "property": "electric field gradients and quadrupole couplings", "method": {"name": "r²SCAN", "program": "dft", "known_error": "In our tests on 74 crystals, 83 quadrupole couplings of various elements lay typically 10% from the measured ones, and within 25% four times in five, though small ones can be far off."}, "notes": ["The gradients are for atoms at rest. Vzz is the tensor's principal value of largest size. A coupling is the size of eQVzz/h, for the isotope's tabulated quadrupole moment Q (Stone, IAEA, INDC(NDS)-0833, 2021). A site's number counts its element's sites in the structure's order.", "Spin–orbit coupling is left out, which can move the gradients at and beside In. In our tests it moved some heavy elements' by next to nothing, and Bi's in Bi₂Se₃ by over half.", "The remaining notes are on the crystal's structure and ground state.", "r²SCAN puts Cu's and Ag's filled d levels too high, so such a compound's gap is typically 0.8 to 1.5 eV too narrow, and can close."], "caution": "The crystal's structure or ground state is in some doubt; see the notes after the results.", "values": {"sites": {"Ag": {"Vzz_1e21_V_per_m2": -5.23, "asymmetry": 0.0}, "In": {"Vzz_1e21_V_per_m2": -3.09, "asymmetry": 0.0, "Vzz_axis": "along c", "isotope": "115In", "quadrupole_coupling_size_MHz": 57.7, "highest_NQR_line_MHz": 9.62}, "Mo": {"Vzz_1e21_V_per_m2": 2.12, "asymmetry": 0.0, "isotope": "95Mo", "quadrupole_coupling_size_MHz": 1.13, "highest_NQR_line_MHz": 0.339}, "O1": {"Vzz_1e21_V_per_m2": 0.81, "asymmetry": 0.0, "isotope": "17O", "quadrupole_coupling_size_MHz": 0.501, "highest_NQR_line_MHz": 0.15}, "O2": {"Vzz_1e21_V_per_m2": 4.8, "asymmetry": 0.18, "isotope": "17O", "quadrupole_coupling_size_MHz": 2.97, "highest_NQR_line_MHz": 0.885}}}, "structure": {"cell": {"a": 5.83, "c": 6.509}, "sites": [["Ag", "1a", 0, 0, 0], ["In", "1b", 0, 0, 0.5], ["Mo", "2d", "1/3", "2/3", 0.21], ["O", "2d", "1/3", "2/3", 0.9472], ["O", "6i", 0.1653, 0.8347, 0.2959]], "relaxed_in": "r²SCAN", "starting_structure": "a calculated one from the Alexandria database"}, "ground_state": {"method": "r²SCAN", "program": "dft", "energy_above_hull_meV_per_atom": 27, "magnetic_order": "none"}, "notes_on_the_results": {"notes": ["By Löwdin's projections, In's p orbital along the axis of Vzz holds 0.42 electrons, and the two across it 0.37 each on average. These counts move charge from anions to cations, so they compare only between sites with like neighbours, and to about 0.03 electron. In our tests an imbalance of under 0.2 electron followed the gradient poorly.", "The remaining notes are on the crystal's structure and ground state.", "Another structure of this formula, one from the Materials Project in space group C2, lies 7 meV per atom below the crystal."]}, "run_times": {"this_property": ["r²SCAN single point with electric field gradients (12 atoms, 243 k-points): 9 s on 4 vCPUs (AMD EPYC).", "r²SCAN single point (12 atoms, 243 k-points): 15 s on 4 vCPUs (AMD EPYC).", "Together these used 96 vCPU-seconds."]}}